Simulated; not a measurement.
{"what": "Modifying a surface, as before an etch: added HF, on GaN(10-10), with one NH₂ on each top Ga and one H on each top N", "coverage": "2 HF molecules in the cell, which is 2.0 per nm², or 1/3 for each (1×1) cell of the unreconstructed face", "series": "The coverage changes, through 1, 2, 4, 6 and 8 in the cell.", "method": "Plane-wave PAW DFT in our DFT code, with a smooth cutoff centred on 570 eV, a Γ-centred 2×2 mesh, a dipole correction, and Gaussian smearing of 0.02 eV, extrapolated to zero. Slabs and gases were relaxed in r²SCAN+rVV10. RPBE, rev-vdW-DF2 and HSE06 are single points on the r²SCAN+rVV10 structures and lattice, and of those only rev-vdW-DF2 has dispersion. The cell keeps the untreated lattice, so a modified layer can be strained. Energies have no zero-point, thermal or spin–orbit terms, and none is a barrier. Each slab's energy had a search for lower electronic states, spin-polarised ones included (a lighter one in HSE06). Each gas is the lowest of a few shapes, in each functional's own lowest spin, which needn't be the measured ground state.", "starting_surface": "Ga₄₈H₃₆N₆₀, over 98.6 Å². The slab was cut from the bulk crystal, with 4 bilayers and the same ending on its back. That and the lowest 2 bilayers are held. The best arrangements from annealing with the learned potential PET-MAD-S were at most 0.01 eV lower in DFT.", "search": "Basin hopping with short anneals, on the learned potentials PET-MAD-XS and PET-MAD-S (1.6), which have no spin, tried 5,097 structures, with the added atoms on the surface, in its bonds and beneath it. The lowest structures on like materials, at a neighbouring coverage (after a further search) and with other added elements were also tried here, first on a learned potential. The surface's own atoms could move, but none was added or lost. A structure didn't count if a molecule had come off (but for a hydride that hydrogen bonds hold), if two like added atoms had bonded, if one lay among the held atoms, or if it stood over 6 Å above the starting top. DFT calculated 16 of them and relaxed 12, with PET-MAD-S choosing the optimiser's steps. The lowest in this cell needn't be the real surface's form, nor one that it can reach.", "known_errors": "This surface's values haven't been checked against measurements. On elemental metals, r²SCAN+rVV10 overbound 14 measured adatoms by a mean 12% of their bonds (0.41 eV), and RPBE erred by 5%. Against nine measured enthalpies of reactions among main-group gases, the bare electronic energies were off by a mean 2% (0.16 eV) in r²SCAN+rVV10, 8% in RPBE, 5% in rev-vdW-DF2 and 2% in HSE06. Against four of tungsten's fluorides, which also lack spin–orbit coupling, r²SCAN+rVV10 overbound by a mean 7% (0.9 eV). Removal energies haven't been checked against measurements, and aren't etch rates. They can jump by several eV between coverages, with how well the hole heals. Of about 1,600 whose remaining atoms another calculation also reached, a fifth were over 10% lower with the rest in its lowest known form. RPBE's removal energies can be far below the others'. In one test each on Si, TiN and HfO₂, relaxing the slabs in RPBE at its own volume raised them by 1, 5 and 19% (up to 0.65 eV), which closed under a fifth of that difference. A second search, twice as hard and from another seed, ended over 0.05 eV a cell above or below the first in 3 of 78 plain overlayers, and in 33 of 76 rebuilt layers. Those 33 differed by a median 3% of the mean reaction energy (0.04 eV), and four by over 10%. On the same structures and one k-point, VASP differed from our DFT code by a mean 0.7% in both 173 reaction energies (0.01 eV) and 100 removal energies (0.03 eV).", "lowest_structure_in_r²SCAN+rVV10": "The added atoms lie on the surface, and break none of its back bonds. Still whole: 0 of the 2 HF. Formed, and still on the surface: 2 NH₃.", "reaction_energies_eV (negative is downhill)": [{"reaction": "HF(g) → HF(surface, split or whole)", "mean_from_the_starting_surface": {"r²SCAN+rVV10": -1.47, "RPBE": -1.18, "rev-vdW-DF2": -1.35, "HSE06": -1.28}, "methods_on_its_sign": "they agree", "mean_from_1_to_2_in_the_cell": {"r²SCAN+rVV10": -1.51, "RPBE": -1.31, "rev-vdW-DF2": -1.42, "HSE06": -1.35}}], "taking_off_an_atom": {"about": "The energy to take one atom of the surface into the gas, alone or with ligands from within 5 Å. PET-MAD-S ranked up to 12 unlike atoms that have enough within that reach, mostly with only their own and the nearest others, and DFT relaxed what the easiest of those left behind. That had no further search, so each value is an upper bound on its reaction's energy in this cell. A lone atom was taken from a modified site. Bonds and moves are net changes, since a like atom can drop into the hole. Only these products were tried.", "from_this_surface": [{"leaves_as": "NH₃(g)", "its_unpaired_electrons_in_r²SCAN+rVV10": 0, "energy_eV": {"r²SCAN+rVV10": 0.54, "RPBE": 0.14, "rev-vdW-DF2": 0.49, "HSE06": 0.32}, "methods_on_the_sign": "they agree", "its_ligands": "It had 3 of its 3 ligands already.", "atoms_tried": 6, "largest_move_of_the_rest_Å": 0.22}]}, "the_modified_layer": {"about": "All in r²SCAN+rVV10, as means over each group. For the surface's own atoms, two numbers are the values before and after the modification. Bonds are judged by distance. A back bond joins two of the starting surface's atoms, other than H and terminal groups, and counts as broken once it's 25% longer or another atom has gone into it. ICOHP (more negative for a stronger covalent bond, and not a bond energy) and the bond order ICOBI come from our DFT code's own, still provisional projection, and compare only between bonds of the same elements. Bader's charges are left out where their basins are in doubt. Löwdin's depend on the projection, and show only trends.", "added_atoms": [{"atoms": "2 F, bonded to 1 Ga", "height_over_those_Å": 1.69, "Bader_charge_e": -0.78, "Löwdin_charge_e": -0.53, "F–Ga": {"length_Å": 1.809, "ICOHP_eV": -6.45, "ICOBI": 0.58}}, {"atoms": "2 H, bonded to 1 N", "height_over_those_Å": 0.98, "Bader_charge_e": 0.34, "Löwdin_charge_e": 0.32, "H–N": {"length_Å": 1.015, "ICOHP_eV": -8.77, "ICOBI": 0.9}}], "lowest_and_highest_added_atom_over_the_starting_top_Å": [-0.89, 1.58], "mean_distance_to_the_nearest_like_added_atom_Å": {"H": 5.16, "F": 5.17}, "the_surface's_atoms": [{"atoms": "2 Ga, bonded to 1 F of the added atoms", "rise_Å": -0.11, "Bader_charge_e": [1.69, 1.78], "change_of_Löwdin_charge_e": 0.13, "back_bonds_an_atom": {"before": 3.0, "kept": 3.0}, "kept_back_bonds": {"to": "N", "length_Å": [1.954, 1.926], "ICOHP_eV": [-5.46, -5.79], "ICOBI": [0.643, 0.673]}}, {"atoms": "2 N, bonded to 1 H of the added atoms", "rise_Å": 1.32, "Bader_charge_e": [-1.31, -1.12], "change_of_Löwdin_charge_e": 0.06}], "broken_back_bonds_in_the_cell": 0, "held_by_hydrogen_bonds_alone": {"NH₃": 2}}, "levels_eV": {"about": "The edges are the highest filled and lowest empty levels on the mesh, from the vacuum over the top face. The whole slab's are often states of its untreated back, so the upper half's take only levels with a third or more of their weight above about the starting slab's middle, and can jump by 1 eV or more as a level crosses that share. They are a thin slab's, which may be surface states, and aren't the bulk's ionisation energy or electron affinity.", "edges": {"r²SCAN+rVV10": {"before": {"whole_slab": [-5.07, -2.49], "upper_half": [-5.35, -2.49]}, "after": {"whole_slab": [-5.31, -2.72], "upper_half": [-5.53, -2.72]}}, "HSE06": {"before": {"whole_slab": [-5.7, -2.14], "upper_half": [-5.94, -2.14]}, "after": {"whole_slab": [-5.97, -2.39], "upper_half": [-6.18, -2.39]}}}, "rise_of_the_vacuum_level_over_the_held_atoms'_potential": {"r²SCAN+rVV10": 0.24, "RPBE": 0.24, "rev-vdW-DF2": 0.23, "HSE06": 0.27}}, "other_structures": {"others_that_r²SCAN+rVV10_relaxed_to_within_0.01_to_0.2_eV_a_cell": 5, "some_with_other_sites_or_bonds (which needn't be the next lowest)": [{"r²SCAN+rVV10_energy_above_this_one_eV_a_cell": 0.17, "added_atoms": "2 H bonded to 1 N; 1 F bonded to 1 Ga; 1 F held by hydrogen bonds alone. Broken bonds of the surface's own: 0."}, {"r²SCAN+rVV10_energy_above_this_one_eV_a_cell": 0.41, "added_atoms": "2 F bonded to 1 Ga; 2 H bonded to 1 N. Broken bonds of the surface's own: 2."}]}, "structure": {"about": "Relaxed in r²SCAN+rVV10, in Cartesian Å, and without its 96 deepest atoms.", "cell": [[10.845, 0.0, 0.0], [-4.937, 9.095, 0.0], [0.0, 0.0, 34.0]], "added": ["H 2.87 0.65 17.64", "H 0.35 5.18 17.63", "F 6.06 5.49 15.18", "F 8.52 0.94 15.17"], "others": ["N 2.96 0.87 16.66", "N 0.49 5.41 16.65", "H 1.19 6.15 16.63", "H 3.64 1.62 16.59", "H 2.08 1.30 16.37", "H -0.37 5.88 16.34", "H 0.50 3.18 15.98", "H -1.97 7.74 15.98", "H 2.68 3.90 15.97", "H 0.21 8.44 15.97", "H 1.73 8.99 15.72", "H 4.20 4.44 15.72", "H -2.89 6.43 15.67", "H -0.43 1.89 15.67", "N -2.05 6.92 15.37", "N 0.41 2.37 15.37", "N 3.46 3.87 15.32", "N 0.99 8.42 15.32", "H 4.65 8.06 14.45", "H 7.12 3.52 14.45", "H -0.92 5.06 14.43", "H 1.55 0.52 14.43", "H 1.82 6.62 14.41", "H 4.29 2.07 14.41", "Ga 2.97 4.51 13.62", "Ga 0.50 9.06 13.62", "Ga 0.18 2.99 13.62", "Ga -2.29 7.54 13.62", "N 4.83 7.75 13.49", "N 7.29 3.20 13.49", "N 2.04 6.23 13.48", "Ga 5.75 6.05 13.48", "Ga 8.22 1.50 13.48", "N 4.51 1.68 13.48", "N -0.76 4.72 13.48", "N 1.71 0.17 13.48", "N 1.86 3.23 12.65", "N -0.61 7.78 12.65", "Ga 0.32 6.08 12.62", "N -3.39 6.26 12.62", "N 4.65 4.74 12.62", "Ga 2.78 1.53 12.62", "N 7.12 0.19 12.62", "N -0.92 1.71 12.62", "Ga 3.09 7.59 12.61", "Ga 5.56 3.04 12.61", "Ga -2.47 4.57 12.61", "Ga 0.00 0.02 12.61"]}, "run_times": ["r²SCAN+rVV10 relaxation of the starting surface in our DFT code, with other functionals' single points (144 atoms): 1,325 s on 16 vCPUs (Intel Xeon).", "r²SCAN+rVV10 relaxations of a gas in our DFT code, with other functionals' single points, 2 runs (2 to 4 atoms): 56 to 1,851 s each on 8 vCPUs (AMD EPYC).", "relaxations with the treatment undone, on the learned potential PET-MAD-S (1.6): 36 s on 16 vCPUs (AMD EPYC 9755).", "HSE06 single points in our DFT code, from r²SCAN+rVV10's states, 2 runs (144 to 148 atoms): 49 to 69 s each on one H100.", "basin hopping on the learned potentials PET-MAD-XS and PET-MAD-S (1.6), 4 runs (148 atoms): 1,863 to 2,717 s each on 16 vCPUs (AMD EPYC).", "r²SCAN+rVV10 relaxations of a coverage's candidates in our DFT code, with other functionals' single points (148 atoms): 2,103 s on 16 vCPUs (AMD EPYC).", "relaxations with a learned potential, and not DFT, 3 runs (148 atoms): 1 to 2 s each on one shared H100.", "r²SCAN+rVV10 relaxations of the surfaces that products leave behind, in our DFT code, with other functionals' single points (144 atoms): 704 s on 16 vCPUs (AMD EPYC)."]}